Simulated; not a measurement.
{"formula": "TiNbMnFe", "space_group": "P4mm", "property": "relaxed structure and formation energy", "method": {"name": "r²SCAN", "program": "dft", "known_error": "On magnetic metals in our tests, it missed measured formation enthalpies by 0.08 eV per atom and volumes by 2% on average. Its competing phases and elements may have used any of our builds. Put on one zero, their energies agreed within 0.13 meV per atom in nine of ten, but about one magnetic run in fifty ended in another state."}, "notes": ["A learned potential took the relaxation's first steps, and DFT finished it. No distortion of lower symmetry was looked for, except any that an order of spins or orbitals brings, so the crystal may be unstable against one.", "In our tests the cohesive energies of 22 transition metals missed by 0.4 eV per atom on average, and a compound carries its elements' errors in proportion.", "The states at the Fermi level are averaged over about 0.1 eV.", "Our list of phases has no other structure of this formula, so none was compared.", "r²SCAN puts the magnetic metals Cr, Fe and Co too low in energy beside many of their compounds, so one that has been made can seem unstable, most of all where that element is among its competing phases. In our tests, the formation energies of CoSb, Co₂P, Zr₂Co, HfCo₂, FeGe, FeSi and Cr₃Si lay about 0.1 to 0.2 eV per atom above measured ones, but those of Pt's alloys with Cr or Fe (CrPt₃, FePt, FePt₃ and Fe₃Pt) lay about as far below.", "r²SCAN can give a metal moments that are too large, or that the real one lacks, and can choose the wrong order."], "values": {"formation_energy_eV_per_atom": -0.074, "energy_above_hull_meV_per_atom": 61, "cohesive_energy_eV_per_atom": 4.83, "band_gap_eV": 0.0, "states_at_fermi_level_per_eV_per_atom": 0.31, "unenhanced_sommerfeld_coefficient_mJ_per_K2_per_mol_of_atoms": 0.74, "density_g_per_cm3": 7.65, "volume_Å3_per_atom": 13.65, "magnetic_order": "antiferromagnetic", "kind_of_order_is_decided_in_this_method": true, "net_moment_μB_per_formula_unit": 0.0, "dimensions_of_bonding": 3, "is_polar": true, "nearest_neighbours_Å": {"Nb–Mn": 2.6, "Ti–Fe": 2.6, "Ti–Mn": 2.6}, "neighbours": {"Ti": "4 Mn at 2.60 Å, 4 Fe at 2.60 Å, 2 Nb at 2.97 and 3.01 Å and 4 Ti at 3.02 Å", "Nb": "4 Mn at 2.60 Å, 4 Fe at 2.62 Å, 2 Ti at 2.97 and 3.01 Å and 4 Nb at 3.02 Å", "Mn": "4 Ti at 2.60 Å, 4 Nb at 2.60 Å, 2 Fe at 2.97 and 3.01 Å and 4 Mn at 3.02 Å", "Fe": "4 Ti at 2.60 Å, 4 Nb at 2.62 Å, 2 Mn at 2.97 and 3.01 Å and 4 Fe at 3.02 Å"}, "lowest_mixture_of_other_formulas": [{"formula": "TiFe", "space_group": "Pm-3m", "share_of_atoms": 0.5, "formation_energy_eV_per_atom": -0.228, "structure_is_from": "the Materials Project"}, {"formula": "NbMn2", "space_group": "P6_3/mmc", "share_of_atoms": 0.375, "formation_energy_eV_per_atom": -0.055, "structure_is_from": "the Materials Project"}, {"formula": "Nb", "share_of_atoms": 0.125}], "energy_above_that_mixture_meV_per_atom": 61}, "structure": {"cell": {"a": 3.021, "c": 5.98}, "sites": [["Ti", "1a", 0, 0, 0], ["Nb", "1a", 0, 0, 0.496], ["Mn", "1b", 0.5, 0.5, 0.2473], ["Fe", "1b", 0.5, 0.5, 0.751]], "relaxed_in": "r²SCAN", "before_relaxation": {"source": "a calculated one from the Alexandria database", "space_group": "P4mm", "cell": {"a": 3.02, "c": 6.014}, "sites": [["Ti", "1a", 0, 0, 0], ["Nb", "1a", 0, 0, 0.4955], ["Mn", "1b", 0.5, 0.5, 0.2443], ["Fe", "1b", 0.5, 0.5, 0.7533]]}}, "notes_on_the_results": {"notes": ["The hull is built from a list of measured and predicted phases of these elements, in the same method. Most of those were relaxed by a learned potential and then loosely by DFT, which in a few left the potential's cell as it was. Where a further search of such a phase's structure and magnetic order ended lower and lowers the hull, that result counts.", "The formation energy is relative to ω-Ti (lower in r²SCAN than its usual form), bcc Nb, antiferromagnetic δ-Mn (lower in r²SCAN than its usual form) and ferromagnetic bcc Fe."]}, "run_times": {"relaxation_and_ground_state": ["The learned potential PET-OMat, first guess at the structure, which DFT may not use (4 atoms): 7 s on 4 vCPUs (AMD EPYC).", "r²SCAN single point, 18 runs: from 6 s (4 atoms, 192 k-points, spin-polarised) to 28 s (8 atoms, 400 k-points, spin-polarised, light settings) on 4 vCPUs (AMD EPYC), summing to 5.1 min.", "r²SCAN single point (8 atoms, 1,936 k-points, spin-polarised): 14 s on 16 vCPUs (AMD EPYC).", "r²SCAN relaxation, 2 runs (4 atoms, spin-polarised): 18 s (648 k-points, 6 steps) and 52 s (576 k-points, 11 steps) on 4 vCPUs.", "r²SCAN relaxation, 3 runs (spin-polarised, 5 steps): from 28 s (4 atoms, 3,872 k-points) to 42 s (8 atoms, 1,936 k-points) on 16 vCPUs (AMD EPYC), summing to 1.7 min.", "r²SCAN single point, 5 runs (spin-polarised, light settings): from 25 s (4 atoms, 810 k-points) to 56 s (8 atoms, 392 k-points) on 4 vCPUs (AMD EPYC), summing to 3.1 min.", "r²SCAN single point (16 atoms, 256 k-points, spin-polarised, light settings): 7.8 min on 16 vCPUs (AMD EPYC).", "r²SCAN single point with band energies (8 atoms, 1,936 k-points, bands at 196 k-points, spin-polarised): 25 s on 16 vCPUs (AMD EPYC).", "Together these used 3.3 vCPU-hours."]}}